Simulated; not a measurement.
{"formula": "PbBrCl", "space_group": "Pnma", "property": "Bader charges", "method": {"name": "r²SCAN+rVV10, with Bader's analysis of the density", "program": "our DFT code", "known_error": "In our tests on over 100 crystals, our DFT code's and VASP's mean charges of an element differed by 0.01 e in the median, and by about 0.3 e at most, in perchlorates, where our DFT code's match a calculation with all the electrons."}, "notes": ["A Bader charge is not an oxidation state: in a salt it's usually smaller, and in an alloy it also counts how the atoms share the space.", "Our own script averages the atoms' charges, and gives any maximum of the density on a bond between two like atoms of a non-metal or metalloid to those atoms.", "The values leave out spin–orbit coupling.", "The remaining notes are on the crystal's structure and ground state.", "Without spin–orbit coupling, the gap in r²SCAN+rVV10 of a halide of Tl or Pb is typically about 10% too narrow.", "With spin–orbit coupling a gap in r²SCAN+rVV10 is usually too narrow, so it needn't be nearer the real one than the gap without."], "caution": "The crystal's structure or ground state is in some doubt; see the notes after the results.", "structure": {"cell": {"a": 7.755, "b": 4.572, "c": 9.179}, "sites": [["Pb", "4c", 0.247, 0.25, 0.1045], ["Br", "4c", 0.4719, 0.25, 0.8318], ["Cl", "4c", 0.3585, 0.25, 0.4318]], "relaxed_in": "r²SCAN+rVV10", "starting_structure": "a calculated one from the Materials Project"}, "values": {"mean_charges_e": {"Pb": 1.31, "Br": -0.63, "Cl": -0.68}, "mean_basin_volumes_Å3": {"Pb": 23.2, "Br": 32.4, "Cl": 25.7}}, "ground_state": {"method": "r²SCAN+rVV10", "program": "our DFT code", "energy_above_hull_meV_per_atom": 0, "magnetic_order": "none"}, "notes_on_the_results": {"notes": ["The remaining notes are on the crystal's structure and ground state.", "Learned potentials relaxed some other structures of this formula and put them higher, and DFT didn't calculate them, so one may still be lower."]}, "run_times": {"this_property": ["Our DFT code, r²SCAN+rVV10 single point with Bader charges (12 atoms, 112 k-points): 28 s on 4 vCPUs (AMD EPYC)."]}}